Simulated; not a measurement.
{"title": "Dissociative adsorption, on bare Co(0001): TiCl₄ dissociates at its bond to Cl", "sort": "dissociative adsorption", "process": "Steps of this sort occur in chemical vapour and atomic layer deposition. These molecules and this surface are one of many combinations that were calculated for comparison, and need not be a working process.", "equation": "TiCl₄ → TiCl₃* + Cl*", "notation": "A star marks what is bound to the surface.", "surface": "bare Co(0001)", "molecules": ["TiCl₄, titanium tetrachloride"], "series": [{"series": "on several surfaces: TiCl₄ dissociates at its bond to Cl", "what_changes": "the surface", "here": "bare Co(0001)"}, {"series": "on bare Co(0001): MCl₄ dissociates at its bond to Cl", "what_changes": "the central atom M", "here": "Ti"}, {"series": "on bare Co(0001): TiL₄ dissociates at its bond to L", "what_changes": "the ligand L", "here": "Cl"}, {"series": "on bare Co(0001): TiCl₄ loses one Cl after another, the first as it arrives from the gas", "what_changes": "the number of ligands already lost", "here": 0}], "method": {"slab": "The slab was cut from the bulk crystal, with 4 atomic layers. The lowest 2 are held at the bulk's places. The cell has r²SCAN+rVV10's own lattice constants. For this record DFT relaxed all but the 32 held atoms of the slab's 64 (Co₆₄), in a periodic cell of 9.85 by 9.85 Å at 120° (0.84 nm²) that is 22.5 Å high.", "dft": "Plane-wave PAW DFT in our DFT code, with a cutoff of 510 eV (around which the plane waves fade out), a 3×3 mesh of k-points shifted from Γ by 0.5 and 0.5 of a step, Gaussian smearing of 0.2 eV and a dipole correction. Each gas is one molecule in a box, at the same cutoff. Structures were converged on r²SCAN+rVV10's own forces, to 0.03 eV/Å unless a doubt says otherwise, by our optimiser, in which a learned potential only chooses the next point. Each energy is then a single point with a search for lower electronic states, magnetic ones included. That search keeps the metal's magnetic order.", "search": "Paths were searched with the potential PET-OMat (PET-OMat-S 1.0, learned from PBE with spin), with D3(BJ) added. From 6 choices of reacting atoms it relaxed 224 poses with the bonds half made, tried to climb from 35 of them to saddles, and drove the bonds from 20 other starts, and found 47 paths, repeats included. The choices were of these sorts: over one Co atom; with the molecule's Ti brought to a Co atom bonded to nine Co, and its Cl to a Co atom bonded to nine Co; with only the ligand brought to a Co atom bonded to nine Co. A second learned potential made 187 further searches for saddles and relaxed 200 poses of the adsorbed gas. The path that is given began as the second potential's proposal. 10 of the lowest paths were then tried in DFT. The record gives one that runs downhill from the gas if there is one, and otherwise the lowest, preferring those without side reactions. Each saddle has a negative curvature in DFT, and was followed down on both sides. A lower path, or another reaction altogether, may exist. Any barrier between the gas and the path's start wasn't searched for in DFT.", "zero_point_terms": "They are harmonic, from the vibrations of 6 atoms at and around the reacting bonds, with all the others held. Each is for r²SCAN+rVV10's own states, and needn't suit a method whose value is between others.", "warnings": "The optimiser's points go through the program's interface for dynamics, which can warn of a trajectory's energy whenever the search jumps to an unrelated structure. A real change of electronic state at a given structure shows against its single point, and is then listed as a doubt."}, "known_errors": ["This sort of step missed our check against measurements. Against 10 barriers from the gas to the dissociation of H₂, CH₄ and NH₃ on elemental metals, derived from experiments, r²SCAN+rVV10 was off by 0.34 eV on average (55% of their mean size), and too low in 9. Of 24 differences over 0.3 eV between those cases, r²SCAN+rVV10 had the right sign in 24, and was off by 0.26 eV (35%) on average. Most of the references are for a rigid face, where ours relaxes. That of H₂ on Ru is on the way in from the gas, where ours is a later saddle. No precursor was checked.", "In 97 random steps of this kind, searched with one potential, a second search with twice the tries found a path more than 0.1 eV lower, or one with no barrier, in 16, where barriers averaged 0.9 eV. Three slower ones hadn't ended, and neither search can find a mechanism that wasn't among its routes.", "On our structures, mostly of non-metals, VASP's single points repeated 133 of r²SCAN+rVV10's barriers to 0.008 eV on average (1% of their mean size), and 159 reaction energies to 0.012 eV (1%). A finer k-mesh moved such values by under 0.01 eV on average (under 1%), and by 0.17 eV at most.", "Energies are electronic ones, extrapolated to no smearing, with no zero-point, thermal or entropy terms and no spin–orbit coupling. They hold for this slab and coverage, and the slab's size wasn't varied for this case."], "reacting_bonds": {"site_and_mechanism": "with only the ligand brought to a Co atom bonded to nine Co", "bonds_to_break": ["Ti65–Cl66"], "pairs_that_the_search_drew_together": ["Cl66–Co52"]}, "outcome": "One saddle was found on the path.", "values": [{"quantity": "barrier", "definition": "The energy of the saddle less that of the adsorbed complex. The path itself starts 0.14 eV above the latter, and no barrier between those two was calculated.", "eV": {"r²SCAN+rVV10": 0.19, "rev-vdW-DF2": 0.23, "RPBE": 0.24}, "agreement": "The slab's 2 methods with dispersion span 0.04 eV, or 21% of r²SCAN+rVV10's value.", "zero_point_term_to_add_eV": {"r²SCAN+rVV10": -0.01}}, {"quantity": "saddle's energy from the gas", "definition": "The energy of the saddle less that of the reactants apart. It's negative where the saddle lies below the gas's level.", "eV": {"r²SCAN+rVV10": -2.5, "rev-vdW-DF2": -2.12, "RPBE": -0.14}, "zero_point_term_to_add_eV": {"r²SCAN+rVV10": -0.01}}, {"quantity": "reverse barrier", "definition": "The energy of the saddle less that of the path's end.", "eV": {"r²SCAN+rVV10": 0.18, "rev-vdW-DF2": 0.16, "RPBE": 0.3}, "agreement": "The slab's 2 methods with dispersion span 0.02 eV, or 11% of r²SCAN+rVV10's value.", "zero_point_term_to_add_eV": {"r²SCAN+rVV10": -0.01}}, {"quantity": "adsorption energy", "definition": "The energy of the adsorbed complex less that of the reactants apart. It's negative where the gas binds, before it reacts. Only places near the reacting sites were searched.", "eV": {"r²SCAN+rVV10": -2.69, "rev-vdW-DF2": -2.35, "RPBE": -0.38}, "zero_point_term_to_add_eV": {"r²SCAN+rVV10": 0.0}}, {"quantity": "reaction energy", "definition": "The energy of the path's end less that of the reactants apart. It's negative where the step releases energy. The product is the minimum in which this path ends, and may not be the lowest.", "eV": {"r²SCAN+rVV10": -2.68, "rev-vdW-DF2": -2.28, "RPBE": -0.44}, "zero_point_term_to_add_eV": {"r²SCAN+rVV10": -0.01}}, {"quantity": "reaction energy to the lowest product found", "definition": "The same equation's energy, to the lowest product of a separate search over sites and conformers, which a learned potential proposed and DFT relaxed. No path to that product was calculated. This case's series take this value. Its route or site, before it relaxed: with only the ligand brought to a Co atom bonded to nine Co. In it Ti65 is bonded to Co61, Cl67, Cl68, Cl69, Co62 and Co60; Cl66 is bonded to Co56, Co53 and Co52.", "eV": {"r²SCAN+rVV10": -2.75, "rev-vdW-DF2": -2.35, "RPBE": -0.56}}], "rate_constants": {"about": "log₁₀ of rates in s⁻¹ over one saddle at one site, by harmonic transition-state theory. Each takes its method's energies, and r²SCAN+rVV10's quantum vibrations of the atoms that the zero-point terms cover, with those under 50 cm⁻¹ raised to that. The spread is that of the methods with dispersion. It isn't the whole error, since tunnelling, other paths, anharmonic motion and the other atoms' entropy are left out. None is given where a barrier is too low for the theory, or from a molecule that the method binds by under 3kT. They haven't been checked against measurements, and aren't rates of growth or etching.", "tables": [{"of": "From the adsorbed complex over the saddle. The molecule can desorb instead, so this doesn't rank gases by how readily they react.", "rates": [{"celsius": 100, "log10_per_second": {"r²SCAN+rVV10": 10.2, "rev-vdW-DF2": 9.7, "RPBE": 9.5}, "spread_in_decades": 0.5}, {"celsius": 200, "log10_per_second": {"r²SCAN+rVV10": 10.8, "rev-vdW-DF2": 10.3, "RPBE": 10.2}, "spread_in_decades": 0.5}, {"celsius": 300, "log10_per_second": {"r²SCAN+rVV10": 11.1, "rev-vdW-DF2": 10.8, "RPBE": 10.7}, "spread_in_decades": 0.3}, {"celsius": 400, "log10_per_second": {"r²SCAN+rVV10": 11.4, "rev-vdW-DF2": 11.1, "RPBE": 11.0}, "spread_in_decades": 0.3}]}, {"of": "Backwards from the path's end over the saddle.", "rates": [{"celsius": 100, "log10_per_second": {"r²SCAN+rVV10": 9.6, "rev-vdW-DF2": 9.9, "RPBE": 8.0}, "spread_in_decades": 0.3}, {"celsius": 200, "log10_per_second": {"r²SCAN+rVV10": 10.1, "rev-vdW-DF2": 10.4, "RPBE": 8.8}, "spread_in_decades": 0.3}, {"celsius": 300, "log10_per_second": {"r²SCAN+rVV10": 10.5, "rev-vdW-DF2": 10.7, "RPBE": 9.4}, "spread_in_decades": 0.2}, {"celsius": 400, "log10_per_second": {"r²SCAN+rVV10": 10.7, "rev-vdW-DF2": 10.9, "RPBE": 9.8}, "spread_in_decades": 0.2}]}]}, "notes": ["In the potential, 5 of the 47 paths that were found reached the product with no saddle."], "states": {"about": "All of these are r²SCAN+rVV10's, unless a key names another method. An atom's number is its place in the cell, and a bonded neighbour is any atom within about 1.3 times the sum of the covalent radii, which at a saddle can be a mere contact. Energies count from the surface before the step, with any arriving gas far away. An imaginary wavenumber is from DFT's curvature along a direction that the optimiser's model gave, so its size is a lower limit. Atoms' moments are Hirshfeld's. Where a molecule has no bound empty level, its LUMO is a state of its box. A d band's centre is taken from 10 eV below the Fermi level to 5 eV above. The dipole is the whole cell's, and is positive where its positive end is on top.", "in_order": [{"state": "the surface before the step", "is": "a minimum", "bonded_neighbours_Å": {"Co52": "9 Co at 2.39 to 2.46"}, "bader_charges_e": {"Co52": -0.02}, "moments_muB": {"cell": 114.57, "Co52": 1.8}, "work_function_eV": 5.11, "d_band_centres_from_the_fermi_level_eV": {"Co52": -1.72}, "cell's_moment_by_method_muB": {"r²SCAN+rVV10": 114.6, "rev-vdW-DF2": 106.6, "RPBE": 107.5}, "dipole_e_Å": 0.02}, {"state": "the arriving gas", "is": "a molecule of TiCl₄", "lengths_Å": {"Ti65–Cl66": 2.17}, "bonded_neighbours_Å": {"Ti65": "Cl69 2.17, Cl67 2.17, Cl68 2.17, Cl66 2.17", "Cl66": "Ti65 2.17"}, "bader_charges_e": {"Ti65": 2.03, "Cl66": -0.51}, "homo_lumo_gap_eV": {"r²SCAN+rVV10": 4.07}}, {"state": "the adsorbed complex", "is": "a minimum off the path, the lowest that was found with the gas whole, which may lie at another site", "energy_eV": -2.69, "lengths_Å": {"Ti65–Cl66": 2.37, "Ti65–Co63": 2.13, "Cl67–Co58": 2.42}, "bonded_neighbours_Å": {"Co58": "Cl67 2.42, 9 Co at 2.46 to 2.51, Ti65 3.06", "Co63": "Ti65 2.13, 9 Co at 2.29 to 2.52", "Ti65": "Co63 2.13, Co52 3.06, Co58 3.06, Co51 3.10, Co62 3.10, Cl66 2.37, Cl67 2.37, Cl68 2.43, Cl69 2.51", "Cl66": "Ti65 2.37, Co52 2.42", "Cl67": "Ti65 2.37, Co58 2.42"}, "bader_charges_e": {"Co58": 0.13, "Co63": -0.42, "Ti65": 1.66, "Cl66": -0.62, "Cl67": -0.62, "sum over the atoms from the gas": -0.82}, "moments_muB": {"cell": 114.11, "Co58": 1.79, "Co63": 1.26, "Ti65": -0.68, "Cl66": 0.0, "Cl67": 0.0}, "work_function_eV": 4.92, "dipole_e_Å": 0.11, "other_bonds_since_the_reactants": "Co51–Ti65, Co51–Cl69, Co52–Ti65, Co58–Ti65, Co58–Cl67, Co59–Cl68, Co62–Ti65, Co62–Cl69 and 2 more formed"}, {"state": "the path's start", "is": "a minimum", "energy_eV": -2.54, "lengths_Å": {"Ti65–Cl66": 2.4, "Cl66–Co52": 2.36}, "other_bonds_since_the_reactants": "Co51–Ti65, Co51–Cl67, Co52–Ti65, Co53–Cl68, Co55–Cl69, Co56–Ti65, Co57–Cl68 and Co60–Cl69 formed"}, {"state": "the saddle", "is": "a saddle", "energy_eV": -2.5, "lengths_Å": {"Ti65–Cl66": 2.67, "Cl66–Co52": 2.34}, "imaginary_wavenumber_per_cm": 35, "bonded_neighbours_Å": {"Co52": "Cl66 2.34, 9 Co at 2.39 to 2.51, Ti65 2.58", "Ti65": "Co56 2.26, Co52 2.58, Co51 2.80, Co53 2.98, Cl67 2.35, Cl68 2.37, Cl69 2.49, Cl66 2.67", "Cl66": "Co52 2.34, Co49 2.51, Co64 2.65, Ti65 2.67"}, "bader_charges_e": {"Co52": -0.01, "Ti65": 1.6, "Cl66": -0.61, "sum over the atoms from the gas": -0.89}, "moments_muB": {"cell": 113.95, "Co52": 1.63, "Ti65": -0.88, "Cl66": 0.05}, "work_function_eV": 4.8, "dipole_e_Å": 0.16, "other_bonds_since_the_reactants": "Co49–Cl66, Co51–Ti65, Co51–Cl67, Co52–Ti65, Co53–Ti65, Co53–Cl68, Co55–Cl69, Co56–Ti65 and 2 more formed"}, {"state": "the path's end", "is": "a minimum", "energy_eV": -2.68, "lengths_Å": {"Ti65–Cl66": 3.93, "Cl66–Co52": 2.37}, "bonded_neighbours_Å": {"Co52": "Cl66 2.37, 9 Co at 2.40 to 2.52", "Ti65": "Co56 2.14, Co51 2.99, Co55 3.01, Co60 3.05, Cl68 2.26, Cl67 2.30, Cl69 2.33", "Cl66": "Co64 2.32, Co49 2.34, Co52 2.37"}, "bader_charges_e": {"Co52": 0.14, "Ti65": 1.67, "Cl66": -0.56, "sum over the atoms from the gas": -0.73}, "moments_muB": {"cell": 114.36, "Co52": 1.82, "Ti65": -0.54, "Cl66": 0.09}, "work_function_eV": 4.93, "dipole_e_Å": 0.11, "other_bonds_since_the_reactants": "Co49–Cl66, Co51–Ti65, Co51–Cl67, Co55–Ti65, Co56–Ti65, Co60–Ti65, Co60–Cl69 and Co64–Cl66 formed"}]}, "structures": {"about": "Positions in Å of the reacting groups and the atoms that hold them, with the vacuum along +z. The slab is periodic in its plane, so two bonded atoms may be printed a cell apart. The minima and saddles are r²SCAN+rVV10's.", "the path's start": "Co49 -3.70 9.26 11.98; Co51 -1.24 4.94 12.09; Co52 -2.50 7.13 12.08; Co53 -1.21 9.26 12.06; Co55 1.25 5.00 12.07; Co56 -0.02 7.10 11.81; Co57 1.22 9.23 12.07; Co60 2.44 7.12 12.07; Co64 -4.95 7.11 11.96; Ti65 -0.43 6.90 13.95; Cl66 -2.70 7.52 14.40; Cl67 -1.06 4.64 14.43; Cl68 0.15 9.26 14.25; Cl69 1.90 6.18 14.24", "the saddle": "Co49 -3.69 9.26 12.06; Co51 -1.27 4.95 12.11; Co52 -2.46 7.11 11.98; Co53 -1.20 9.28 12.06; Co55 1.23 5.00 12.09; Co56 -0.01 7.10 11.83; Co57 1.22 9.24 12.00; Co60 2.43 7.11 12.08; Co64 -4.94 7.09 12.03; Ti65 -0.79 7.01 13.95; Cl66 -3.35 7.76 14.04; Cl67 -1.51 4.84 14.50; Cl68 -0.29 9.29 14.38; Cl69 1.57 6.27 14.20", "the path's end": "Co49 -3.71 9.29 12.06; Co51 -1.24 4.97 12.13; Co52 -2.44 7.11 12.03; Co53 -1.20 9.25 12.05; Co55 1.24 4.97 12.01; Co56 -0.01 7.12 11.86; Co57 1.23 9.24 11.98; Co60 2.45 7.12 12.09; Co64 -4.95 7.09 12.03; Ti65 0.07 6.91 13.99; Cl66 -3.75 7.81 13.88; Cl67 -1.26 5.13 14.59; Cl68 -0.37 8.99 14.77; Cl69 2.22 6.09 14.33"}, "run_times": ["search for the step's paths with the learned potential PET-OMat and D3(BJ) (69 atoms): 1,234 s on 16 vCPUs (Intel Xeon).", "first guesses at the step's saddles with the learned potential PET-OMat and D3(BJ) (69 atoms): 195 s on 16 vCPUs (AMD EPYC).", "searches for saddles and their ends with a learned potential, and not DFT, 3 runs (69 atoms): 10 to 210 s each on one shared H100.", "turning groups about their bonds, with no energies: 2 s on 4 vCPUs (Intel Xeon).", "relaxations with a learned potential, and not DFT, 2 runs (69 atoms): 30 to 50 s each on one shared H100.", "checks of the proposed structures with the learned potential PET-OMat and D3(BJ), 2 runs (69 atoms): 20 to 35 s each on 8 vCPUs (AMD EPYC, Intel Xeon).", "r²SCAN+rVV10 relaxation in our DFT code, with the learned potential PET-OMat choosing the steps, 9 runs (64 to 69 atoms): 479 to 1,452 s each on 16 vCPUs (AMD EPYC, Intel Xeon).", "r²SCAN+rVV10 single point in our DFT code, with a search for lower electronic states, 12 runs (64 to 69 atoms): 357 to 1,776 s each on 16 vCPUs (AMD EPYC, AMD EPYC 9755, Intel Xeon, Intel Xeon 6975P-C).", "r²SCAN+rVV10 relaxation of a molecule in our DFT code, with the learned potential PET-MAD choosing the steps (5 atoms): 15 s on 8 vCPUs (AMD EPYC).", "r²SCAN+rVV10 single point of a molecule in our DFT code, with a search for lower electronic states (5 atoms): 28 s on 8 vCPUs (AMD EPYC).", "r²SCAN+rVV10 search for saddles and their ends in our DFT code, with the learned potential PET-OMat choosing the steps (69 atoms): 41,119 s on 16 vCPUs (AMD EPYC).", "search for the lowest product with the learned potential PET-OMat and D3(BJ) (69 atoms): 115 s on 16 vCPUs (Intel Xeon).", "rev-vdW-DF2 single point in our DFT code, with a search for lower electronic states, 2 runs (64 to 69 atoms): 248 to 407 s each on 16 vCPUs (AMD EPYC, Intel Xeon).", "RPBE single point in our DFT code, with a search for lower electronic states, 2 runs (64 to 69 atoms): 241 to 737 s each on 16 vCPUs (Intel Xeon).", "rev-vdW-DF2 single point of a molecule in our DFT code, with a search for lower electronic states (5 atoms): 15 s on 8 vCPUs (AMD EPYC).", "RPBE single point of a molecule in our DFT code, with a search for lower electronic states (5 atoms): 8 s on 8 vCPUs (AMD EPYC).", "rev-vdW-DF2 single points on 3 structures in our DFT code, with a search for lower electronic states (69 atoms): 1,536 s on 16 vCPUs (Intel Xeon).", "RPBE single points on 3 structures in our DFT code, with a search for lower electronic states (69 atoms): 635 s on 16 vCPUs (AMD EPYC).", "r²SCAN+rVV10 force constants by finite differences in our DFT code, 4 runs (64 to 69 atoms): 539 to 1,949 s each on 16 vCPUs (AMD EPYC).", "r²SCAN+rVV10 force constants by finite differences in our DFT code (5 atoms): 82 s on 8 vCPUs (AMD EPYC)."]}